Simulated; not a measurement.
{"property": "migration barrier of a dopant or an impurity", "host": "CdTe", "host_structure": "zinc-blende", "guest": "Ca", "defect": "interstitial Ca", "charge": 2, "unpaired_electrons": 0, "choice_of_charge": "Only this charge was tried. It needn't be the stable one at a given Fermi level.", "definition": "The highest point of the lowest path that was found on which the guest can travel without end in at least one direction, counted from the defect's lowest form (a form is a relaxed local minimum), at a fixed charge and spin. As for diffusion in equilibrium, the path needn't pass through that form, though a guest that starts there has to get out of it first. The guest may take a host atom's site while that atom stays beside it (within 3.3 Å for the lowest form, unless the path has a lower one, and about 4.7 Å on the way, or 0.3 Å more in the larger cell). It leaves out the energy to form the defect, and any trapping at others.", "method": "Plane-wave PAW DFT in our DFT code, on the host's r²SCAN lattice, with the supercell fixed and all atoms free. Forms were relaxed from many starts and joined by climbing-image elastic bands, in r²SCAN at 420 eV, in 64 sites with 2×2×2 k-points. The search then went on from its low forms and hops in 128 sites with one mean-value k-point. In all it took 48 relaxations and 18 bands in r²SCAN. r²SCAN's barrier is from single points on the deciding structures, at 520 eV with 2×2×2 k-points. HSE06's adds to each of those the change from r²SCAN to HSE06 in the 64-site cell, where both relaxed the forms and the bands. HSE06 had no search of its own. The barrier has no spin polarisation. Single points at 420 eV, with the searches' k-points, then tested the lowest form and the highest saddle against r²SCAN's triplet and, if that lay under 2.5 eV above, against a start with opposite spins. Warnings about magnetism can come from those. A charged cell has a uniform background, and no correction, which would nearly cancel in a barrier. There is no zero-point, thermal, spin–orbit or added dispersion term.", "known_errors": "Against measured barriers of interstitials, r²SCAN missed 13 in covalent semiconductors, mostly silicon, by 0.11 eV on average (at worst 0.75 too low); 5 of H, Li and He in TiO₂, SnO₂ and In₂O₃ by 0.42 eV on average (at worst 1.15 too low); and 10 loosely measured ones, most in nitrides, by 0.43 eV on average (at worst 1.15 too low). HSE06 did about as well. None was of a halogen or in HfO₂, ZrO₂ or Al₂O₃, and a measured barrier can include trapping or be along a harder direction. The search can miss a lower form or path. A second one, with other random starts and twice the effort, moved 3 of 97 barriers by over 0.1 eV. VASP, on the same structures, came within 0.02 eV of 18 r²SCAN barriers of closed-shell defects in hosts with a gap, on average, and 0.11 at worst.", "migration_barrier_eV": {"r2SCAN": 1.09, "HSE06": 1.09}, "r2SCAN_barrier_is_for_travel": "in all three dimensions", "directions": {"about": "These are r²SCAN's as relaxed, and those by extent count from form A. Directions and planes are in the conventional cell, and stand for their equivalents, which together may span more dimensions than one path does. All but the lowest had a lighter search, and so are upper bounds.", "r2SCAN_barriers_by_extent_of_travel_eV": {"in all three dimensions": 1.07}}, "path": {"about": "Structures and energies here are r²SCAN's as relaxed, before the final single points, and energies count from form A. A letter stands for all of a form's copies by symmetry, and a hop may be taken either way. Up to five of the lowest forms are listed, with those on the path. Other atoms than those named may lie well off their sites.", "forms": {"A": {"r2SCAN_energy_eV": 0.0, "is": "Ca between the sites. Nearest to the guest are 4 Cd at 3.18 Å and 6 Te at 3.22 Å."}, "B": {"r2SCAN_energy_eV": 0.26, "is": "Ca between the sites. Nearest to the guest are 4 Te at 2.94 Å and 6 Cd at 3.45 to 3.46 Å."}, "C": {"r2SCAN_energy_eV": 1.09, "is": "Ca 0.6 Å from a site of Cd, with a displaced Cd atom 3.3 Å from it. Nearest to the guest are 4 Te at 2.91 to 3.08 Å and 1 Cd at 3.26 Å."}}, "hops": [{"hop": 1, "between": ["B", "A"], "largest_moves": "Ca by 2.8 Å", "r2SCAN_energies_along_it_eV": [0.26, 0.35, 0.72, 1.07, 0.63, 0.11, 0.0], "is_the_highest": true}], "a_sequence_of_hops_that_repeats": [1, 1], "at_the_highest_saddle": "Nearest to the guest are 3 Te at 2.90 to 2.92 Å and 3 Cd at 3.20 to 3.22 Å."}, "r2SCAN_as_relaxed_by_sites_in_the_supercell_eV": {"64": 1.1, "128": 1.07, "64, for the larger cell's form and saddle": 1.1}, "structures": {"about": "The cells are the host's r²SCAN ones. The atoms are those within 4.5 Å of the guest, in Å from it, as r²SCAN relaxed them. The saddle needn't lie beside the lowest form.", "space_group": "F-43m (216)", "conventional_cell_ang": [[6.557, 0.0, 0.0], [0.0, 6.557, 0.0], [0.0, 0.0, 6.557]], "supercell_ang": [[0.0, 13.115, 13.115], [13.115, 0.0, 13.115], [13.115, 13.115, 0.0]], "lowest_form": ["Ca 0.00 0.00 0.00", "Cd -1.83 1.84 1.84", "Cd -1.83 -1.84 -1.84", "Cd 1.84 1.83 -1.84", "Cd 1.84 -1.83 1.84", "Te 0.00 0.00 -3.22", "Te 3.22 0.00 0.00", "Te 0.00 3.22 0.00", "Te -3.22 0.00 0.00", "Te 0.00 0.00 3.22", "Te 0.00 -3.22 0.00"], "highest_saddle": ["Ca 0.00 0.00 0.00", "Te 1.04 -2.54 -0.94", "Te -2.54 1.00 -1.00", "Te 0.94 1.07 2.55", "Cd -1.09 2.91 0.76", "Cd -0.64 -1.17 -2.92", "Cd 2.93 -0.64 1.17", "Te -2.28 -2.25 2.29", "Cd -0.74 -4.09 0.73", "Cd -4.10 -0.67 0.74", "Cd -0.73 -0.71 4.12", "Te 0.85 0.88 -4.12", "Te 4.14 0.89 -0.84", "Cd 2.49 2.54 -2.48", "Te 0.84 4.18 -0.84"]}, "warnings_in_any_run_including_those_set_aside": {"cutoff_below_recommended": "The cutoff of 420 eV is below the recommended 500 eV.", "neb_end_point": "The first end point is at least 0.269 eV higher than another geometry on the same side of the energy maximum, so the barrier from this end point is underestimated.", "lost_moment": "An atom or the cell lost its initial magnetic moment."}, "run_times": ["a first look at one charge, with several r²SCAN relaxations side by side, in our DFT code (65 atoms): 1,460 s on 16 vCPUs (AMD EPYC).", "a stretch of the search, which is many r²SCAN relaxations and elastic bands, in our DFT code, 3 runs (65 to 129 atoms): 3,178 to 6,173 s each on 16 vCPUs (AMD EPYC).", "r²SCAN single point, in our DFT code, 2 runs (65 atoms): 120 to 245 s each on 16 vCPUs (AMD EPYC, Intel Xeon).", "r²SCAN single point, at the higher cutoff and on the finer mesh, in our DFT code, 3 runs (129 atoms): 371 to 437 s each on 16 vCPUs (AMD EPYC).", "relaxations in r²SCAN and then in HSE06, in our DFT code (65 atoms): 706 s on 16 vCPUs (AMD EPYC).", "elastic bands in r²SCAN and then in HSE06, with their ends' relaxations, in our DFT code, 2 runs (65 atoms): 1,052 to 2,035 s each on 32 vCPUs (AMD EPYC).", "HSE06 single point, in our DFT code (65 atoms): 644 s on 16 vCPUs (AMD EPYC).", "r²SCAN single points that test a closed shell against spin-polarised states, in our DFT code (129 atoms): 821 s on 16 vCPUs (AMD EPYC).", "r²SCAN and HSE06 single points that test a closed shell against spin-polarised states, in our DFT code, 2 runs (65 atoms): 3,326 to 3,904 s each on 16 vCPUs (AMD EPYC)."]}